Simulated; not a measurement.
{"formula": "MnPd2Ag", "space_group": "P4/mmm", "property": "Bader charges", "method": {"name": "r²SCAN, with Bader's analysis of the density", "program": "our DFT code", "known_error": "In our tests on over 100 crystals, our DFT code's and VASP's mean charges of an element differed by 0.01 e in the median, and by about 0.3 e at most, in perchlorates, where our DFT code's match a calculation with all the electrons."}, "notes": ["A Bader charge is not an oxidation state: in a salt it's usually smaller, and in an alloy it also counts how the atoms share the space.", "Our own script averages the atoms' charges, and gives any maximum of the density on a bond between two like atoms of a non-metal or metalloid to those atoms.", "Electrons between the atoms, as in an electride, count as an atom's unless the density has a maximum there.", "The remaining notes are on the crystal's structure and ground state.", "r²SCAN can give a metal moments that are too large, or that the real one lacks, and can choose the wrong order."], "values": {"mean_charges_e": {"Mn": 0.86, "Pd": -0.47, "Ag": 0.08}, "mean_basin_volumes_Å3": {"Mn": 11.0, "Pd": 17.3, "Ag": 16.1}}, "structure": {"cell": {"a": 2.916, "c": 7.256}, "sites": [["Mn", "1a", 0, 0, 0], ["Pd", "2h", 0.5, 0.5, 0.2316], ["Ag", "1b", 0, 0, 0.5]], "relaxed_in": "r²SCAN", "starting_structure": "a calculated one from the Alexandria database"}, "ground_state": {"method": "r²SCAN", "program": "our DFT code", "energy_above_hull_meV_per_atom": 7, "magnetic_order": "antiferromagnetic"}, "run_times": {"this_property": ["Our DFT code, r²SCAN single point with Bader charges (8 atoms, 800 k-points, spin-polarised): 22 s on 4 vCPUs (AMD EPYC)."]}}